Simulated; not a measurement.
{"formula": "Rb2CuCl4", "space_group": "Cmce", "property": "formation and cohesive energy", "units": {"formation energy": "eV per atom", "cohesive energy": "eV per atom"}, "notes": ["The measured volume is a single paper's, mostly at room temperature, and other papers' can differ from it by 1 or 2%.", "These energies are for 0 K, without zero-point motion, and without spin–orbit coupling unless their method names it.", "The starting structure is a measured one from the Crystallography Open Database, with 14 atoms in the primitive cell.", "The ground states with a U are in r²SCAN+U+rVV10 (U = 3 eV on Cu).", "Each ground state has the lowest of a few collinear magnetic orders, which needn't be the real crystal's.", "A method without structure_from relaxed the crystal itself. Its time sums all of its runs on this crystal, with any search of magnetic orders. A method with structure_from starts from that ground state, whose runs its time leaves out, and so does one with relaxed_again_from, which then relaxes the crystal by its own method. Runs on elements and free atoms, which many crystals share, are mostly left out too. Machines differ, so like runs' times can differ severalfold. K-points are counted before symmetry."], "calculated": {"the local density approximation": [{"method": "LDA", "program": "our DFT code", "notes": ["The ground state's runs didn't search the filling of the open d or f shell, so a state of lower energy, perhaps with a gap, may have been missed.", "Its PAW files were made for PBE, and in tests two programs' LDA formation energies typically differed by 0.01 eV per atom, and by 0.02 in oxides."], "values": {"formation energy": -1.553}, "volume_above_measured_percent": -14.0, "magnetic_order": "antiferromagnetic, undecided", "vCPU_hours": 3.7, "longest_run": "Our DFT code, LDA relaxation (28 atoms, 60 k-points, spin-polarised, 7 steps): 2.2 min on 16 vCPUs (Intel Xeon)", "notes_on_the_results": {"notes": ["Its relaxed structure has space group I4/mmm."]}}], "GGAs": [{"method": "BLYP", "program": "our DFT code", "values": {"formation energy": -1.432}, "volume_above_measured_percent": 14.0, "magnetic_order": "ferromagnetic, undecided", "vCPU_hours": 0.59, "longest_run": "Our DFT code, BLYP single point (28 atoms, 18 k-points, spin-polarised, light settings): 27 s on 4 vCPUs (Intel Xeon)"}, {"method": "PBE", "program": "our DFT code", "values": {"formation energy": -1.391}, "volume_above_measured_percent": 5.4, "magnetic_order": "antiferromagnetic, undecided", "vCPU_hours": 0.82, "longest_run": "Our DFT code, PBE single point with band energies (28 atoms, 48 k-points, bands at 57 k-points, spin-polarised): 38 s on 16 vCPUs (AMD EPYC)"}, {"method": "PBEsol", "program": "our DFT code", "values": {"formation energy": -1.412}, "volume_above_measured_percent": -4.7, "magnetic_order": "antiferromagnetic", "vCPU_hours": 1.7, "longest_run": "Our DFT code, PBEsol single point with band energies (28 atoms, 144 k-points, bands at 50 k-points, spin-polarised): 84 s on 16 vCPUs (AMD EPYC)"}, {"method": "revPBE", "program": "our DFT code", "values": {"formation energy": -1.322}, "volume_above_measured_percent": 16.6, "magnetic_order": "ferromagnetic, undecided", "vCPU_hours": 0.85, "longest_run": "Our DFT code, revPBE single point (28 atoms, 24 k-points, spin-polarised, light settings): 49 s on 4 vCPUs (Intel Xeon)"}, {"method": "RPBE", "program": "our DFT code", "values": {"formation energy": -1.336}, "volume_above_measured_percent": 19.1, "magnetic_order": "ferromagnetic, undecided", "vCPU_hours": 0.8, "longest_run": "Our DFT code, RPBE single point (14 atoms, 192 k-points, spin-polarised): 29 s on 16 vCPUs (Intel Xeon)"}], "GGAs with dispersion forces": [{"method": "BEEF-vdW", "program": "VASP 6.6.1", "values": {"formation energy": -1.507}, "volume_above_measured_percent": 8.6, "magnetic_order": "ferromagnetic, undecided"}, {"method": "optB86b-vdW", "program": "VASP 6.6.1", "values": {"formation energy": -1.563}, "volume_above_measured_percent": -3.8, "magnetic_order": "antiferromagnetic"}, {"method": "optB88-vdW", "program": "VASP 6.6.1", "notes": ["The ground state's runs didn't search the filling of the open d or f shell, so a state of lower energy, perhaps with a gap, may have been missed."], "values": {"formation energy": -1.609}, "volume_above_measured_percent": -2.2, "magnetic_order": "ferromagnetic, undecided"}, {"method": "PBE+D3", "program": "our DFT code", "values": {"formation energy": -1.48}, "volume_above_measured_percent": -2.1, "magnetic_order": "antiferromagnetic, undecided", "vCPU_hours": 2.9, "longest_run": "Our DFT code, PBE+D3 single point with band energies (28 atoms, 96 k-points, bands at 70 k-points, spin-polarised): 3.0 min on 16 vCPUs (Intel Xeon)"}, {"method": "rev-vdW-DF2", "program": "VASP 6.6.1", "values": {"formation energy": -1.526}, "volume_above_measured_percent": -3.1, "magnetic_order": "antiferromagnetic"}, {"method": "revPBE+D3", "program": "our DFT code", "values": {"formation energy": -1.471}, "volume_above_measured_percent": 0.0, "magnetic_order": "antiferromagnetic, undecided", "vCPU_hours": 1.1, "longest_run": "Our DFT code, revPBE+D3 single point with band energies (28 atoms, 60 k-points, bands at 71 k-points, spin-polarised): 59 s on 16 vCPUs (Intel Xeon)"}, {"method": "rVV10", "program": "VASP 6.6.1", "notes": ["The ground state's runs didn't search the filling of the open d or f shell, so a state of lower energy, perhaps with a gap, may have been missed."], "values": {"formation energy": -1.557}, "volume_above_measured_percent": -1.9, "magnetic_order": "ferromagnetic, undecided"}, {"method": "vdW-DF-cx", "program": "VASP 6.6.1", "values": {"formation energy": -1.516}, "volume_above_measured_percent": -3.7, "magnetic_order": "antiferromagnetic"}, {"method": "vdW-DF2", "program": "VASP 6.6.1", "values": {"formation energy": -1.635}, "volume_above_measured_percent": 6.0, "magnetic_order": "ferromagnetic, undecided"}, {"method": "vdW-DF3-opt2", "program": "VASP 6.6.1", "values": {"formation energy": -1.549}, "volume_above_measured_percent": -4.8, "magnetic_order": "antiferromagnetic"}], "meta-GGAs": [{"method": "LAK", "program": "VASP 6.6.1", "values": {"formation energy": -1.755}, "volume_above_measured_percent": -0.2, "magnetic_order": "ferromagnetic, undecided"}, {"method": "MS2", "program": "VASP 6.6.1", "values": {"formation energy": -1.487}, "volume_above_measured_percent": -0.2, "magnetic_order": "ferromagnetic, undecided"}, {"method": "revTPSS", "program": "VASP 6.6.1", "notes": ["In our tests this functional took one or more elements, which it isn't run on, to energies that seem too low by over 0.1 eV per atom. A compound could do the same."], "values": {"formation energy": -1.382}, "volume_above_measured_percent": 1.2, "magnetic_order": "ferromagnetic, undecided"}, {"method": "r²SCAN", "program": "our DFT code", "values": {"formation energy": -1.635, "cohesive energy": 3.15}, "volume_above_measured_percent": -0.4, "magnetic_order": "ferromagnetic, undecided", "vCPU_hours": 1.4, "longest_run": "Our DFT code, r²SCAN single point (56 atoms, 16 k-points, spin-polarised, light settings): 98 s on 16 vCPUs (AMD EPYC)"}, {"method": "r²SCAN", "program": "VASP 6.6.1", "values": {"formation energy": -1.63, "cohesive energy": 3.13}, "volume_above_measured_percent": -0.4, "magnetic_order": "ferromagnetic, undecided"}, {"method": "r²SCAN+D3", "program": "our DFT code", "values": {"formation energy": -1.679}, "volume_above_measured_percent": -3.5, "magnetic_order": "ferromagnetic, undecided", "vCPU_hours": 1.4, "longest_run": "Our DFT code, r²SCAN+D3 single point (56 atoms, 16 k-points, spin-polarised, light settings): 57 s on 16 vCPUs (Intel Xeon)"}, {"method": "r²SCAN+D4", "program": "our DFT code", "values": {"formation energy": -1.657}, "volume_above_measured_percent": -2.2, "magnetic_order": "ferromagnetic, undecided", "vCPU_hours": 1.5, "longest_run": "Our DFT code, r²SCAN+D4 single point (56 atoms, 16 k-points, spin-polarised, light settings): 56 s on 16 vCPUs (Intel Xeon)"}, {"method": "r²SCAN+rVV10", "program": "our DFT code", "values": {"formation energy": -1.693, "cohesive energy": 3.27}, "volume_above_measured_percent": -4.1, "magnetic_order": "ferromagnetic, undecided", "vCPU_hours": 1.3, "longest_run": "Our DFT code, r²SCAN+rVV10 single point (28 atoms, 24 k-points, spin-polarised, light settings): 29 s on 16 vCPUs (AMD EPYC)"}], "functionals with a Hubbard U": [{"method": "r²SCAN+U+rVV10", "program": "our DFT code", "is_fitted_to_such_measurements": true, "notes": ["The reference energies of O₂, F₂, Cl₂ and each metal with a U, and most values of U, were fitted to measured formation enthalpies, which may have included this crystal's."], "values": {"formation energy": -1.635}, "volume_above_measured_percent": -3.4, "magnetic_order": "ferromagnetic, undecided", "vCPU_hours": 1.5, "longest_run": "Our DFT code, r²SCAN+U+rVV10 search for the lowest filling of the orbitals (14 atoms, 15 k-points, spin-polarised, light settings): 2.9 min on 4 vCPUs (AMD EPYC)"}], "hybrid functionals": [{"method": "B3LYP", "program": "our DFT code", "values": {"formation energy": -1.557}, "volume_above_measured_percent": 10.2, "magnetic_order": "ferromagnetic, undecided", "vCPU_hours": 7.5, "longest_run": "Our DFT code, B3LYP single point (28 atoms, 12 k-points, spin-polarised): 5.5 min on 32 vCPUs (Intel Xeon)"}, {"method": "HSE06", "program": "our DFT code", "values": {"formation energy": -1.519}, "volume_above_measured_percent": 4.3, "magnetic_order": "ferromagnetic, undecided", "vCPU_hours": 8.0, "longest_run": "Our DFT code, HSE06 single point (28 atoms, 12 k-points, spin-polarised): 6.3 min on 32 vCPUs (Intel Xeon)"}, {"method": "HSE06+D3", "program": "our DFT code", "values": {"formation energy": -1.628}, "volume_above_measured_percent": -4.2, "magnetic_order": "ferromagnetic, undecided", "vCPU_hours": 7.4, "longest_run": "Our DFT code, HSE06+D3 single point (28 atoms, 18 k-points, spin-polarised): 5.2 min on 32 vCPUs (AMD EPYC)"}, {"method": "HSEsol", "program": "our DFT code", "values": {"formation energy": -1.537}, "volume_above_measured_percent": -2.7, "magnetic_order": "ferromagnetic, undecided", "vCPU_hours": 16, "longest_run": "Our DFT code, HSEsol relaxation (28 atoms, 12 k-points, spin-polarised, 4 steps): 9.1 min on 32 vCPUs (AMD EPYC)"}, {"method": "PBE0", "program": "our DFT code", "values": {"formation energy": -1.531}, "volume_above_measured_percent": 4.0, "magnetic_order": "ferromagnetic, undecided", "vCPU_hours": 5.8, "longest_run": "Our DFT code, PBE0 single point (28 atoms, 12 k-points, spin-polarised): 3.8 min on 32 vCPUs (AMD EPYC)"}, {"method": "r²SCAN0", "program": "our DFT code", "values": {"formation energy": -1.715}, "volume_above_measured_percent": -0.3, "magnetic_order": "ferromagnetic, undecided", "vCPU_hours": 7.8, "longest_run": "Our DFT code, r²SCAN0 single point (28 atoms, 12 k-points, spin-polarised): 6.5 min on 32 vCPUs (AMD EPYC)"}, {"method": "r²SCANh", "program": "our DFT code", "values": {"formation energy": -1.664}, "volume_above_measured_percent": -0.2, "magnetic_order": "ferromagnetic, undecided", "vCPU_hours": 5.5, "longest_run": "Our DFT code, r²SCANh single point (28 atoms, 12 k-points, spin-polarised): 2.8 min on 32 vCPUs (AMD EPYC)"}]}, "without_a_value": [{"methods": ["SCAN in VASP"], "why": "Our set-up doesn't run it."}, {"methods": ["AM05 in VASP"], "why": "It ran, and gave no value of this that we count. Its report says: Elemental Cl couldn't be calculated in AM05, so there is no formation energy."}, {"methods": ["OFR2 in VASP"], "why": "Our set-up doesn't run it."}]}